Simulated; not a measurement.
{"formula": "Cu3VS4", "space_group": "P-43m", "property": "the optical frequencies, with the atoms that move in each", "method": {"name": "lattice dynamics at Γ, starting from the crystal as relaxed in r²SCAN+D4", "program": "our DFT code", "run_in": "r²SCAN+D4", "as_run": ["Our DFT code calculated the vibrations at Γ from displacements in r²SCAN+D4, for the relaxed crystal."], "in_general": "The harmonic frequencies at the zone centre of the primitive cell are calculated in the ground state's own method and magnetic order, for a metal or an insulator. They leave out the longitudinal shift, anharmonicity and the rest of the zone, so they can't show that a crystal is stable. Against 15 or more crystals' measurements, r²SCAN's and HSE06's highest frequency was typically 2 or 3% off, more if soft. Our DFT code gives the force constants, or VASP the forces on displaced atoms, from which our own scripts take them. The scripts impose the crystal's symmetry and the acoustic sum rule, and find the modes."}, "notes": ["Our DFT code calculated the vibrations at Γ from displacements in r²SCAN+D4, for the relaxed crystal."], "structure": {"cell": {"a": 5.342}, "sites": [["Cu", "3c", 0, 0.5, 0.5], ["V", "1b", 0.5, 0.5, 0.5], ["S", "4e", 0.2618, 0.2618, 0.2618]], "relaxed_in": "r²SCAN+D4", "starting_structure": "a measured one from the Crystallography Open Database"}, "values": {"lowest_optical_vibration_at_Γ_in_cm⁻¹": 93, "highest_vibration_at_Γ_without_the_longitudinal_shift_in_cm⁻¹": 452}, "notes_on_the_results": {"notes": ["Optical vibrations at Γ in cm⁻¹, each with the element that has the largest share of its kinetic energy: 93 (×3, 84% Cu), 162 (×3, 91% Cu), 216 (×3, 38% Cu), 279 (×3, 84% S), 298 (×3, 82% S), 318 (×2, 100% S), 396 (100% S), 452 (×3, 51% V). In a polar crystal these are the transverse frequencies.", "Each element's frequency in cm⁻¹, if one of its atoms moved in every primitive cell, all in step, with the other atoms held, as a root mean square over sites and directions: Cu 165, V 346 and S 305. The root mean square of all the frequencies at Γ, with the three acoustic ones as zero, is 268 cm⁻¹."]}, "run_times": {"this_calculation": ["Our DFT code, r²SCAN+D4 finite-difference Γ-point phonons with their ground state (8 atoms, 5×5×5 k-mesh): 21 s on 16 vCPUs (Intel Xeon)."]}}